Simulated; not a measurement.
{"formula": "MnIBr", "space_group": "P2_1/c", "property": "Bader charges", "method": {"name": "r²SCAN+U+rVV10 (U = 1.7 eV on Mn), with Bader's analysis of the density", "program": "our DFT code", "known_error": "In our tests on over 100 crystals, our DFT code's and VASP's mean charges of an element differed by 0.01 e in the median, and by about 0.3 e at most, in perchlorates, where our DFT code's match a calculation with all the electrons."}, "notes": ["A Bader charge is not an oxidation state: in a salt it's usually smaller, and in an alloy it also counts how the atoms share the space.", "Our own script averages the atoms' charges, and gives any maximum of the density on a bond between two like atoms of a non-metal or metalloid to those atoms.", "The values leave out spin–orbit coupling.", "The remaining notes are on the crystal's structure and ground state.", "In our tests on five chlorides and bromides, the gap in r²SCAN with a U was up to 1.5 eV too narrow.", "r²SCAN+U+rVV10 can choose the wrong magnetic order, or give one to a crystal that really has none."], "values": {"mean_charges_e": {"Mn": 1.28, "I": -0.59, "Br": -0.69}, "mean_basin_volumes_Å3": {"Mn": 12.9, "I": 43.9, "Br": 35.6}}, "structure": {"cell": {"a": 6.682, "b": 7.987, "c": 6.942, "beta": 92.1}, "sites": [["Mn", "4e", 0.0013, 0.1248, 0.2436], ["I", "4e", 0.2588, 0.1214, 0.5915], ["Br", "4e", 0.2182, 0.6288, 0.5914]], "relaxed_in": "r²SCAN+U+rVV10 (U = 1.7 eV on Mn)", "starting_structure": "a calculated one from the Alexandria database"}, "ground_state": {"method": "r²SCAN+U+rVV10", "program": "our DFT code", "energy_above_hull_meV_per_atom": 8, "magnetic_order": "antiferromagnetic"}, "run_times": {"this_property": ["Our DFT code, r²SCAN+U+rVV10 single point with Bader charges (24 atoms, 60 k-points, spin-polarised): 44 s on 16 vCPUs (AMD EPYC)."]}}